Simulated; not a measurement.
{"material": "Ru(0001) on Cu₂O(111) (cuprite structure)", "family": "metal films on ceramics with which they would react", "design": {"metal": "Ru(0001)", "substrate": "Cu2O(111)"}, "interface": "Ru(0001) on Cu₂O(111) (cuprite structure)", "metal_structure": "hcp", "model": "A clean film on a clean face, at 0 K. It is strained to a common cell with at least six of its atoms to a layer, and never to a smaller one or a multiple of that, even where the two lattices match, so it usually meets the face at many different sites. The work of adhesion is the work to part them, or twice the metal's surface energy if that is less. The contact angle follows from it by the Young–Dupré equation.", "method": "r²SCAN+rVV10 with PAW at 450 eV, in the DFT code. The learned potential PET-MAD searched for the face's reconstruction and the film's placing, and DFT relaxed the lowest that it found, with the ceramic's lower half held and the film's outer layers rigid. There is no dipole correction. Each material's crystal and surface energy, and an insulator's band edges, were calculated once beforehand, and aren't among this design's timed runs.", "check_against_measurements": {"summary": "This method failed its check. On 45 pairs that would react, changes in the work of adhesion were 1.3 J/m² from those of liquid drops, mostly read at second hand, where 0.45 was allowed and predicting none gives 0.94. Under half of the large changes had the right sign. The drops' works were divided by 0.78, for temperature. A real drop lies on the products of its reaction, while this film lies on the unreacted crystal. The angle was not scored, and the height and any barrier are unchecked.", "properties": {}}, "known_limit": "The work to part is the strained film's, while the metal's surface energy is the unstrained one. The contact angle, the cap on the work of adhesion and any interface energy therefore mix the two, and may be biased where the strain changes the film's area by over 5%, as it does in this cell. The size of that bias wasn't calculated.", "warnings": ["A barrier below about 1 eV may be no barrier at all, since r²SCAN's Fermi level stops near its own conduction edge, which lies up to 0.8 eV below HSE06's."], "work_of_adhesion_J_per_m2": 2.43, "work_to_part_J_per_m2": 2.43, "work_to_part_before_sides_relax_J_per_m2": 2.8, "work_to_part_by_PET_MAD_J_per_m2": 1.88, "given_back_as_sides_relax_J_per_m2": {"film": 0.02, "ceramic": 0.35}, "contact_angle_degrees": 104, "metal_surface_energy_J_per_m2": 3.24, "ceramic_surface_energy_mean_of_both_faces_J_per_m2": 1.05, "first_layer_above_highest_ceramic_atom_angstrom": 2.06, "first_layer_to_nearest_ceramic_atom": {"Ru–O": {"least_angstrom": 2.09, "mean_angstrom": 3.02, "film_atoms": 16, "film_atoms_near_the_least": 3, "near_means_within_angstrom": 0.35}, "Ru–Cu": {"least_angstrom": 2.43, "mean_angstrom": 2.69, "film_atoms": 16, "film_atoms_near_the_least": 13, "near_means_within_angstrom": 0.35}}, "in_the_top_angstrom_of_a_cell_of_the_bare_face": "1 O and 4 Cu", "area_angstrom2": 92.9, "film_principal_strains": [-0.0393, -0.0393], "angle_as_laid_between_film_shortest_in_plane_bond_and_face_shortest_repeat_degrees": 30.0, "k_mesh": [3, 3, 1], "electron_barrier_with_HSE06_edges_eV": 0.84, "ceramic_HSE06_gap_on_its_mesh_eV": 2.07, "barrier_range_over_the_middle_atoms_eV": 0.46, "barrier_definition": "The bulk's HSE06 conduction edge, lined up on the electrostatic potential at the slab's middle atoms, less the slab's r²SCAN+rVV10 Fermi level. The range is the span of those atoms' line-ups. That span is between single sites of a thin, relaxed slab, and isn't the mean's error. In 173 test designs the innermost atoms alone moved the mean by at most about 0.25 eV.", "bulk_HSE06_and_r2SCAN_edges_seconds_on_16_CPUs": 8, "structure_relaxed_by_PET_MAD": {"cell_angstrom": [[8.971, 5.179, 0.0], [-8.971, 5.179, 0.0], [0.0, 0.0, 27.844]], "elements": ["O", "O", "O", "Cu", "Cu", "Cu", "Cu", "Cu", "Cu", "Cu", "Cu", "Cu", "Cu", "Cu", "Cu", "O", "O", "O", "O", "O", "O", "Cu", "Cu", "Cu", "Cu", "Cu", "Cu", "Cu", "Cu", "Cu", "Cu", "Cu", "Cu", "O", "O", "O", "O", "O", "O", "Cu", "Cu", "Cu", "Cu", "Cu", "Cu", "Cu", "Cu", "Cu", "Cu", "Cu", "Cu", "O", "O", "O", "O", "O", "O", "Cu", "Cu", "Cu", "Cu", "Cu", "Cu", "Cu", "Cu", "Cu", "Cu", "Cu", "Cu", "O", "O", "O", "Ru", "Ru", "Ru", "Ru", "Ru", "Ru", "Ru", "Ru", "Ru", "Ru", "Ru", "Ru", "Ru", "Ru", "Ru", "Ru", "Ru", "Ru", "Ru", "Ru", "Ru", "Ru", "Ru", "Ru", "Ru", "Ru", "Ru", "Ru", "Ru", "Ru", "Ru", "Ru", "Ru", "Ru", "Ru", "Ru", "Ru", "Ru", "Ru", "Ru", "Ru", "Ru", "Ru", "Ru", "Ru", "Ru", "Ru", "Ru", "Ru", "Ru", "Ru", "Ru", "Ru", "Ru", "Ru", "Ru", "Ru", "Ru", "Ru", "Ru", "Ru", "Ru", "Ru", "Ru"], "positions_angstrom": [[-2.546, 5.028, 5.5], [-8.527, 5.028, 5.5], [3.434, 5.028, 5.5], [-4.913, 3.242, 6.388], [-1.922, 8.421, 6.388], [1.068, 3.242, 6.388], [-1.171, 5.974, 6.198], [-7.151, 5.974, 6.198], [4.81, 5.974, 6.198], [0.428, 8.524, 6.139], [3.418, 3.344, 6.139], [-2.562, 3.344, 6.139], [1.93, 5.77, 6.181], [-4.051, 5.77, 6.181], [7.91, 5.77, 6.181], [0.435, 6.758, 6.677], [-5.546, 6.758, 6.677], [-2.556, 1.579, 6.677], [2.968, 8.63, 7.92], [5.958, 3.451, 7.92], [-0.022, 3.451, 7.92], [0.164, 6.842, 8.526], [-5.816, 6.842, 8.526], [-2.826, 1.663, 8.526], [-4.536, 4.311, 8.654], [7.426, 4.311, 8.654], [1.445, 4.311, 8.654], [3.017, 6.925, 8.591], [-2.964, 6.925, 8.591], [0.027, 1.746, 8.591], [-7.46, 4.321, 8.583], [4.501, 4.321, 8.583], [-1.48, 4.321, 8.583], [-2.99, 5.179, 9.154], [0.0, 0.0, 9.154], [2.99, 5.179, 9.154], [-0.044, 6.874, 10.37], [2.931, 1.765, 10.361], [-3.016, 1.768, 10.366], [-3.142, 5.29, 10.966], [8.941, 4.998, 10.964], [3.116, 5.275, 10.967], [1.477, 7.735, 11.021], [-4.539, 7.842, 11.006], [-1.498, 2.63, 10.976], [-0.039, 5.137, 11.018], [-6.074, 5.189, 10.991], [5.989, 5.192, 10.999], [-1.572, 7.741, 11.001], [1.412, 2.642, 10.946], [4.445, 7.845, 10.988], [-6.034, 3.476, 11.707], [-3.026, 8.657, 11.713], [-0.039, 3.446, 11.76], [-3.386, 5.444, 12.764], [8.887, 4.785, 12.768], [3.284, 5.411, 12.773], [2.913, 8.734, 13.667], [5.885, 3.563, 13.675], [-0.014, 2.903, 13.61], [-1.784, 6.063, 13.414], [1.297, 0.658, 13.411], [4.81, 6.232, 13.347], [-0.053, 8.234, 13.346], [3.029, 3.706, 13.421], [-3.175, 3.742, 13.439], [1.693, 6.077, 13.413], [-4.905, 6.279, 13.337], [7.54, 5.888, 13.404], [-0.048, 6.468, 13.827], [2.533, 1.976, 13.797], [6.294, 7.192, 13.801], [-2.347, 17.862, 15.877], [4.405, 13.997, 15.877], [-4.556, 16.571, 15.934], [2.15, 15.265, 15.895], [2.165, 12.68, 15.855], [-6.823, 15.244, 15.877], [-0.091, 16.586, 15.9], [-0.094, 14.002, 15.953], [-0.095, 11.419, 15.843], [-0.098, 19.187, 15.923], [-2.33, 15.273, 15.902], [-2.35, 12.672, 15.867], [6.635, 15.256, 15.878], [-4.594, 14.001, 15.877], [4.372, 16.566, 15.931], [2.167, 17.866, 15.88], [5.888, 13.983, 18.012], [3.64, 15.279, 18.024], [3.637, 12.694, 18.005], [1.396, 16.567, 18.018], [1.407, 13.978, 18.019], [1.397, 11.402, 17.995], [-0.841, 17.87, 18.013], [-0.846, 15.292, 18.039], [-0.845, 12.688, 18.002], [8.132, 15.287, 18.02], [-3.083, 16.57, 18.026], [-3.076, 13.979, 18.011], [5.891, 16.576, 18.008], [-5.328, 15.275, 18.019], [3.64, 17.874, 18.018], [1.404, 19.166, 18.013], [-2.337, 17.869, 20.216], [4.392, 13.984, 20.216], [-4.579, 16.574, 20.216], [2.149, 15.279, 20.216], [2.149, 12.689, 20.216], [-6.822, 15.279, 20.216], [-0.094, 16.574, 20.216], [-0.094, 13.984, 20.216], [-0.094, 11.395, 20.216], [-0.094, 19.164, 20.216], [-2.337, 15.279, 20.216], [-2.337, 12.689, 20.216], [6.634, 15.279, 20.216], [-4.579, 13.984, 20.216], [4.392, 16.574, 20.216], [2.149, 17.869, 20.216], [5.887, 13.984, 22.344], [3.644, 15.279, 22.344], [3.644, 12.689, 22.344], [1.401, 16.574, 22.344], [1.401, 13.984, 22.344], [1.401, 11.394, 22.344], [-0.841, 17.869, 22.344], [-0.841, 15.279, 22.344], [-0.841, 12.689, 22.344], [8.129, 15.279, 22.344], [-3.084, 16.574, 22.344], [-3.084, 13.984, 22.344], [5.887, 16.574, 22.344], [-5.327, 15.279, 22.344], [3.644, 17.869, 22.344], [1.401, 19.164, 22.344]]}, "structure_relaxed_by_DFT": {"cell_angstrom": [[8.971, 5.179, 0.0], [-8.971, 5.179, 0.0], [0.0, 0.0, 27.844]], "elements": ["O", "O", "O", "Cu", "Cu", "Cu", "Cu", "Cu", "Cu", "Cu", "Cu", "Cu", "Cu", "Cu", "Cu", "O", "O", "O", "O", "O", "O", "Cu", "Cu", "Cu", "Cu", "Cu", "Cu", "Cu", "Cu", "Cu", "Cu", "Cu", "Cu", "O", "O", "O", "O", "O", "O", "Cu", "Cu", "Cu", "Cu", "Cu", "Cu", "Cu", "Cu", "Cu", "Cu", "Cu", "Cu", "O", "O", "O", "O", "O", "O", "Cu", "Cu", "Cu", "Cu", "Cu", "Cu", "Cu", "Cu", "Cu", "Cu", "Cu", "Cu", "O", "O", "O", "Ru", "Ru", "Ru", "Ru", "Ru", "Ru", "Ru", "Ru", "Ru", "Ru", "Ru", "Ru", "Ru", "Ru", "Ru", "Ru", "Ru", "Ru", "Ru", "Ru", "Ru", "Ru", "Ru", "Ru", "Ru", "Ru", "Ru", "Ru", "Ru", "Ru", "Ru", "Ru", "Ru", "Ru", "Ru", "Ru", "Ru", "Ru", "Ru", "Ru", "Ru", "Ru", "Ru", "Ru", "Ru", "Ru", "Ru", "Ru", "Ru", "Ru", "Ru", "Ru", "Ru", "Ru", "Ru", "Ru", "Ru", "Ru", "Ru", "Ru", "Ru", "Ru", "Ru", "Ru"], "positions_angstrom": [[-2.546, 5.028, 5.5], [-8.527, 5.028, 5.5], [3.434, 5.028, 5.5], [-4.913, 3.242, 6.388], [-1.922, 8.421, 6.388], [1.068, 3.242, 6.388], [-1.171, 5.974, 6.198], [-7.151, 5.974, 6.198], [4.81, 5.974, 6.198], [0.428, 8.524, 6.139], [3.418, 3.344, 6.139], [-2.562, 3.344, 6.139], [1.93, 5.77, 6.181], [-4.051, 5.77, 6.181], [7.91, 5.77, 6.181], [0.435, 6.758, 6.677], [-5.546, 6.758, 6.677], [-2.556, 1.579, 6.677], [2.968, 8.63, 7.92], [5.958, 3.451, 7.92], [-0.022, 3.451, 7.92], [0.164, 6.842, 8.526], [-5.816, 6.842, 8.526], [-2.826, 1.663, 8.526], [-4.536, 4.311, 8.654], [7.426, 4.311, 8.654], [1.445, 4.311, 8.654], [3.017, 6.925, 8.591], [-2.964, 6.925, 8.591], [0.027, 1.746, 8.591], [-7.46, 4.321, 8.583], [4.501, 4.321, 8.583], [-1.48, 4.321, 8.583], [-2.99, 5.179, 9.154], [0.0, 0.0, 9.154], [2.99, 5.179, 9.154], [-0.037, 6.875, 10.372], [2.929, 1.764, 10.362], [-3.007, 1.768, 10.367], [-3.144, 5.295, 10.961], [8.942, 4.994, 10.957], [3.112, 5.284, 10.962], [1.486, 7.732, 11.027], [-4.545, 7.845, 11.014], [-1.495, 2.627, 11.0], [-0.03, 5.14, 11.029], [-6.071, 5.192, 11.007], [6.0, 5.196, 11.012], [-1.567, 7.739, 11.004], [1.415, 2.634, 10.976], [4.459, 7.848, 11.002], [-6.025, 3.476, 11.712], [-3.025, 8.654, 11.706], [-0.036, 3.449, 11.772], [-3.395, 5.463, 12.743], [8.893, 4.76, 12.744], [3.307, 5.426, 12.753], [2.914, 8.758, 13.674], [5.913, 3.594, 13.671], [-0.012, 2.861, 13.615], [-1.803, 6.084, 13.442], [1.291, 0.646, 13.424], [4.836, 6.256, 13.312], [-0.045, 8.209, 13.321], [3.037, 3.731, 13.453], [-3.174, 3.772, 13.471], [1.721, 6.08, 13.439], [-4.923, 6.291, 13.302], [7.546, 5.862, 13.417], [-0.041, 6.446, 13.797], [2.528, 1.987, 13.778], [6.316, 7.21, 13.776], [-2.342, 17.869, 15.834], [4.412, 13.996, 15.833], [-4.563, 16.575, 15.89], [2.151, 15.269, 15.855], [2.161, 12.687, 15.851], [-6.827, 15.251, 15.846], [-0.09, 16.578, 15.879], [-0.092, 13.997, 15.916], [-0.093, 11.426, 15.802], [-0.095, 19.182, 15.882], [-2.329, 15.276, 15.862], [-2.342, 12.683, 15.855], [6.635, 15.262, 15.837], [-4.592, 14.004, 15.844], [4.383, 16.571, 15.886], [2.169, 17.866, 15.839], [5.888, 13.986, 17.955], [3.645, 15.278, 17.969], [3.644, 12.697, 17.983], [1.404, 16.572, 17.983], [1.4, 13.988, 17.983], [1.396, 11.4, 17.971], [-0.842, 17.873, 17.983], [-0.846, 15.284, 18.002], [-0.837, 12.694, 17.974], [8.129, 15.286, 17.973], [-3.081, 16.578, 17.972], [-3.081, 13.988, 17.978], [5.892, 16.576, 17.986], [-5.329, 15.275, 17.978], [3.638, 17.877, 17.971], [1.409, 19.169, 17.969], [-2.337, 17.872, 20.139], [4.391, 13.987, 20.139], [-4.58, 16.577, 20.139], [2.148, 15.282, 20.139], [2.148, 12.692, 20.139], [-6.822, 15.282, 20.139], [-0.094, 16.577, 20.139], [-0.094, 13.987, 20.139], [-0.094, 11.397, 20.139], [-0.094, 19.166, 20.139], [-2.337, 15.282, 20.139], [-2.337, 12.692, 20.139], [6.634, 15.282, 20.139], [-4.58, 13.987, 20.139], [4.391, 16.577, 20.139], [2.148, 17.872, 20.139], [5.886, 13.987, 22.267], [3.644, 15.282, 22.267], [3.644, 12.692, 22.267], [1.401, 16.577, 22.267], [1.401, 13.987, 22.267], [1.401, 11.397, 22.267], [-0.842, 17.871, 22.267], [-0.842, 15.282, 22.267], [-0.842, 12.692, 22.267], [8.129, 15.282, 22.267], [-3.085, 16.577, 22.267], [-3.085, 13.987, 22.267], [5.886, 16.577, 22.267], [-5.327, 15.282, 22.267], [3.644, 17.871, 22.267], [1.401, 19.166, 22.267]]}, "notes_on_the_results": {"warnings": ["The ceramic itself would cleave for less than the work of adhesion, at 2.10 J/m².", "By PET-MAD's energies of known phases, these two would react, by 0.08 eV an atom. This is their contact before any new phase has grown."]}, "run_times": ["search of a film's placings with PET-MAD (136 atoms): 108 s on 16 vCPUs (AMD EPYC).", "r²SCAN+rVV10 relaxation of a slab, 5 runs (64 to 136 atoms): 93 to 751 s each on 16 vCPUs (AMD EPYC, Intel Xeon).", "r²SCAN+rVV10 levels of a slab (136 atoms): 388 s on 16 vCPUs (Intel Xeon)."]}